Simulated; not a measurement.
{"fragment": "N", "formula": "N", "covered_by": "F*, 12 in the cell, or 11.0 a nm²", "face": "Ir(211)", "about": "Part of a network of reactions for the thermal atomic layer deposition of Ir on itself. The slab was cut from the crystal at rev-vdW-DF2's lattice (a = 3.859 Å), and is 8.5 Å thick, with its lowest 50% of atoms held. It has (111) terraces three atoms wide, between (100) steps. In rev-vdW-DF2's tests of this slab with Cl, CO and an adatom, a finer k-mesh than the energies' moved an energy of adsorption by up to 0.008 eV (0.4%), a wider cell (where the site was the same) by 0.009 eV (0.5%), and more held layers by 0.02 eV (1.2%), where the percentages are of those energies' mean size.", "method": "Plane-wave PAW DFT in our DFT code. rev-vdW-DF2 made the structures and vibrations, from starts that learned potentials proposed, and r²SCAN+rVV10, optB88-vdW and RPBE are single points on those structures. optB88-vdW is close kin to rev-vdW-DF2, so their agreement shows little. RPBE has no dispersion, so it binds large fragments too weakly, to the slab and to each other. A star marks what is adsorbed. Energies are electronic, with no zero-point energy unless they say so. PET-MAD ran with D3 dispersion. The slab is Ir72, with its lowest 36 atoms held, in a cell of 1.09 nm² by 22.5 Å, with a dipole correction. Its k-mesh is 2×2 shifted for structures and 3×3 shifted for energies, which are extrapolated from a Gaussian smearing of 0.2 eV. Each energy had a search for lower electronic states. rev-vdW-DF2's also tested for a magnet, and the other methods have spin only where it found one. In a bond or a structure the slab's atoms are marked (s) and the layer's (l), and z is from the slab's highest atom under the layer alone. Atoms count as bonded within 1.22 times the sum of their covalent radii plus 0.1 Å, and hollows of different stacking aren't told apart. Wavenumbers are with the slab held still, so by the reduced mass the stretch of a bond to one of its atoms is too low, by up to about half where that atom is much the lighter. The layer is held still too, so the stretch of a heavy atom's bond to one of its light atoms can be several times too low. The layer's copies are spectators, and whatever the equation names is added to them. Every structure has that same count, which stay whole on the slab but are arranged anew, and its energy is taken against the layer alone, as its own search arranged it, which needn't be the lowest way. What is added can squeeze the spectators into the rest of a small cell, which can cost more than on a wide face at this coverage. Only a metal atom that is added, bare or in a complex, may bond to spectators, and not if one of its ligands is their like. Any other bond to one counts as another species, and so as another step. Whether such a layer would form, or last at a process's temperature, isn't tested here.", "the_layer_alone_in_rev-vdW-DF2": {"copies_by_their_bonds": {"F to 2 Ir": 6, "F to 1 Ir": 6}}, "known_errors": ["Against 9 binding energies of H, O and small molecules on Ru, Rh and Ir, derived from measurements, the mean absolute error was 0.33 eV (29% of the mean size) in rev-vdW-DF2, 0.49 (43%) in r²SCAN+rVV10, 0.33 (29%) in optB88-vdW and 0.29 (25%) in RPBE. In rev-vdW-DF2, all of them were too strong. RPBE's error is mostly that of NH₃ and two alkanes, which it binds too weakly or not at all. In rev-vdW-DF2, 7 differences between them of over 0.2 eV (0.61 on average) were 25% off, and 100% had the right sign. So rev-vdW-DF2 missed our pass mark (0.2 eV and 25%, with differences under 50% off and 85% right in sign). Trends between faces are barely tested. No measured case had a halogen, a precursor or a large ligand, or was on Mo or a compound.", "That check is of clean faces. Among spectators only two values were checked, water's binding among O on Ru and CO's barrier to burning among O on Rh (with 0.44 of a layer, against the measured 0.5), and the mean absolute error was 0.18 eV (20% of the mean size) in rev-vdW-DF2, 0.33 (37%) in r²SCAN+rVV10, 0.18 (21%) in optB88-vdW and 0.27 (30%) in RPBE. These are too few for a pass.", "A lower arrangement may exist. A fragment that is no step's reactant has seldom had such a start.", "Of 161 random states and tops on covered faces, a search twice as long from another seed found one lower by over 0.1 eV for 29 (18%), by 1.12 eV at most, and only a higher one for 25. It found one for 1 of the 2 that had none.", "In 14 random cases with no spin in the narrower cells, VASP's r²SCAN+rVV10 gave the saddles' heights over their two ends within 0.008 eV of this program's on average (1.0% of their mean size), and 0.04 eV at worst."], "search": "The learned potential PET-MAD relaxed 68 starts, and then 64 changes to the lowest. Some were set aside, as a spectator rose out of contact with the slab (9 starts). Another learned potential relaxed the lowest again. DFT relaxed 5 of the proposed structures.", "reaction": "NH3(g) → N* + 1.5 H2(g)", "its_energy_eV": {"covered": {"rev-vdW-DF2": 1.64, "r²SCAN+rVV10": 1.7, "optB88-vdW": 1.63, "RPBE": 2.12, "range": "0.49 eV, 28% of their mean size (0.07 eV without RPBE)", "signs": "agree"}, "clean": {"rev-vdW-DF2": 0.2, "r²SCAN+rVV10": 0.23, "optB88-vdW": 0.17, "RPBE": 0.47}}, "rise_from_the_clean_face_eV": {"rev-vdW-DF2": 1.44, "r²SCAN+rVV10": 1.47, "optB88-vdW": 1.45, "RPBE": 1.65, "range": "0.21 eV, 14% of their mean size (0.03 eV without RPBE)", "signs": "agree"}, "in_rev-vdW-DF2": {"bonded": "N to 2 Ir", "bonded_on_the_clean_face": "N to 2 Ir", "bonds_to_the_slab_Å": {"N1–Ir(s)": [1.83, 1.84]}, "bader_charge_e": -0.53, "work_function_eV": {"the_layer_alone": 7.52, "with_it": 7.66}, "wavenumbers_cm-1": "157 566 695", "to_the_nearest_spectators_Å": ["N1–F(l) 2.81", "N1–F(l) 2.85", "N1–F(l) 3.14"], "structure_Å": "N1 0.00 0.00 1.24; Ir(s) -1.28 0.57 0.06; Ir(s) 0.84 -1.14 0.06; F(l) 2.00 -1.93 1.64; F(l) -2.40 1.47 1.66; F(l) -1.95 -2.46 1.08"}, "run_times": ["a search for a fragment's layers with the learned potential PET-MAD (98 atoms): 3,313 s on 16 vCPUs (AMD EPYC).", "anneals by molecular dynamics, and relaxations with a learned potential, and not DFT (84 atoms): 93 s on one shared H100.", "relaxations with a learned potential, and not DFT, 2 runs (84 to 85 atoms): 2 s each on one shared H100.", "rev-vdW-DF2 relaxation of a slab in our DFT code, 10 runs (84 to 85 atoms): 61 to 293 s each on 16 vCPUs (AMD EPYC, Intel Xeon).", "rev-vdW-DF2 single point on a slab in our DFT code, with a search for lower electronic states, 4 runs (84 to 85 atoms): 34 to 462 s each on 16 vCPUs (AMD EPYC).", "a search for a fragment's poses with the learned potential PET-MAD (73 atoms): 43 s on 16 vCPUs (Intel Xeon).", "a search for a fragment's poses among spectators with the learned potential PET-MAD (85 atoms): 264 s on 16 vCPUs (AMD EPYC).", "r²SCAN+rVV10 single point on a slab in our DFT code, with a search for lower electronic states, 2 runs (84 to 85 atoms): 189 to 262 s each on 16 vCPUs (Intel Xeon).", "optB88-vdW single point on a slab in our DFT code, with a search for lower electronic states, 2 runs (84 to 85 atoms): 94 to 99 s each on 16 vCPUs (Intel Xeon).", "RPBE single point on a slab in our DFT code, with a search for lower electronic states, 2 runs (84 to 85 atoms): 36 to 106 s each on 16 vCPUs (AMD EPYC, Intel Xeon).", "rev-vdW-DF2 force constants of an adsorbate by finite differences in our DFT code (85 atoms): 152 s on 16 vCPUs (Intel Xeon)."]}